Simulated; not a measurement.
{"formula": "BiGeF5", "space_group": "P1", "property": "surface energy and band edges", "of": {"face": "(1 0 -2)", "terminations": ["F (out of GeF2), with F at 1.04 Å beneath it as cut", "F, with GeF (out of GeF2) at 0.35 Å, F at 0.67 Å and BiF at 0.93 Å beneath it as cut"]}, "method": {"name": "r²SCAN on a slab", "program": "dft"}, "notes": ["The cut isn't flat, but goes round some atoms.", "The cut breaks 5.8 Bi–F (2.16 to 2.53 Å) and 1.4 Ge–F (1.84 Å) bonds per nm², for the two new faces together.", "The slab's two sides differ, so its energy and stress are their means, and any pair of numbers is in the order of the terminations.", "The slab is bare and stoichiometric. A learned potential (PET-OMat) chose its cut.", "The values leave out spin–orbit coupling.", "The remaining notes are on the crystal's structure and ground state.", "Without spin–orbit coupling, the gap in r²SCAN of a compound of Pb, Bi or Po can be far wider than the real one, as it is in PbTe and Bi₂Te₃.", "With spin–orbit coupling a gap in r²SCAN is usually too narrow, so it needn't be nearer the real one than the gap without."], "caution": "Some of these results are doubtful; see the notes after them.", "values": {"mean_surface_energy_J_per_m2": null, "ionisation_energy_eV": null, "electron_affinity_eV": null}, "structure": {"cell": {"a": 4.938, "b": 6.8, "c": 7.163, "alpha": 97.31, "beta": 107.9, "gamma": 93.8}, "sites": [["Bi", "1a", 0, 0, 0], ["Bi", "1a", 0.4874, 0.4942, 0.0231], ["Ge", "1a", 0.1819, 0.736, 0.4634], ["Ge", "1a", 0.7424, 0.2378, 0.561], ["F", "1a", 0.0941, 0.2777, 0.7887], ["F", "1a", 0.1046, 0.9684, 0.3376], ["F", "1a", 0.0682, 0.8384, 0.6738], ["F", "1a", 0.1177, 0.6597, 0.0518], ["F", "1a", 0.3078, 0.3032, 0.1862], ["F", "1a", 0.5937, 0.4268, 0.6988], ["F", "1a", 0.6308, 0.0429, 0.6954], ["F", "1a", 0.6102, 0.8367, 0.9966], ["F", "1a", 0.7506, 0.2293, 0.0717], ["F", "1a", 0.7841, 0.6256, 0.3326]], "relaxed_in": "r²SCAN", "starting_structure": "a calculated one from the Alexandria database", "slab": {"atoms": 84, "thickness_A": 19.6, "surface_cell": {"a": 6.8, "b": 10.27, "gamma": 98.8}}}, "ground_state": {"method": "r²SCAN", "program": "dft", "energy_above_hull_meV_per_atom": 47, "magnetic_order": "none"}, "notes_on_the_results": {"notes": ["As cut, the slab has an electric field inside, from a polar cut or from charge that passes between its sides, and it wasn't relaxed. Another termination of this face needn't have one. Such a field tilts a slab's levels, and makes its energy depend on its thickness. So its figures are unreliable, and none is given as a value.", "The remaining notes are on the crystal's structure and ground state.", "The crystal's relaxation moved far from the starting structure."], "on_the_method": {"known_error": "None applies, since it gives no value."}}, "run_times": {"this_property": ["The learned potential PET-OMat, first guess at the structure, which DFT may not use (14 atoms): 7 s on 4 vCPUs (AMD EPYC).", "The learned potential PET-OMat, screening and relaxations of candidate slabs, 6 runs (at most 128 atoms): from 2.4 min (1 face) to 9.9 min (14 faces) on 16 vCPUs, summing to 25 min.", "r²SCAN single point, 28 runs: from 11 s (28 atoms, 45 k-points) to 14 min (168 atoms, 28 k-points, cell with vacuum) on 16 vCPUs, summing to 62 min.", "r²SCAN single point, 6 runs (14 atoms): from 15 s (48 k-points) to 26 s (75 k-points) on 4 vCPUs, summing to 2.0 min.", "r²SCAN single point with band energies, 2 runs (14 atoms, bands at 1 k-point): 10 s (24 k-points) and 13 s (40 k-points) on 4 vCPUs (Intel Xeon).", "HSE06 single point with band energies (14 atoms, 24 k-points, bands at 3 k-points): 15 s on 16 vCPUs (AMD EPYC).", "Together these used 23 vCPU-hours.", "These runs were for 9 cuts of its faces together."]}}